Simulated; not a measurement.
{"formula": "HfTi3Mn8", "space_group": "P3m1", "property": "relaxed structure and formation energy", "method": {"name": "r²SCAN", "program": "dft", "known_error": "On magnetic metals in our tests, it missed measured formation enthalpies by 0.08 eV per atom and volumes by 2% on average. Its competing phases and elements may have used any of our builds. Put on one zero, their energies agreed within 0.13 meV per atom in nine of ten, but about one magnetic run in fifty ended in another state."}, "notes": ["A learned potential took the relaxation's first steps, and DFT finished it. No distortion of lower symmetry was looked for, except any that an order of spins or orbitals brings, so the crystal may be unstable against one.", "In our tests the cohesive energies of 22 transition metals missed by 0.4 eV per atom on average, and a compound carries its elements' errors in proportion.", "The states at the Fermi level are averaged over about 0.1 eV.", "A label such as Ti1 counts that element's sites, in the structure's order.", "The formation energy is relative to hcp Hf, ω-Ti (lower in r²SCAN than its usual form) and antiferromagnetic δ-Mn (lower in r²SCAN than its usual form).", "r²SCAN can give a metal moments that are too large, or that the real one lacks, and can choose the wrong order."], "caution": "Some of these results are doubtful; see the notes after them.", "values": {"formation_energy_eV_per_atom": -0.146, "energy_above_hull_meV_per_atom": 2, "cohesive_energy_eV_per_atom": 4.0, "band_gap_eV": 0.0, "states_at_fermi_level_per_eV_per_atom": 0.54, "unenhanced_sommerfeld_coefficient_mJ_per_K2_per_mol_of_atoms": 1.26, "density_g_per_cm3": 7.2, "volume_Å3_per_atom": 14.64, "magnetic_order": "antiferromagnetic", "kind_of_order_is_decided_in_this_method": true, "net_moment_μB_per_formula_unit": 0.0, "formation_energy_with_spin_orbit_eV_per_atom": -0.148, "band_gap_with_spin_orbit_eV": 0.0, "states_at_fermi_level_with_spin_orbit_per_eV_per_atom": 0.54, "dimensions_of_bonding": 3, "is_polar": true, "nearest_neighbours_Å": {"Mn–Mn": 2.43, "Ti–Ti": 2.84, "Ti–Mn": 2.86, "Hf–Mn": 2.92}, "neighbours": {"Hf": "12 Mn (6 at 2.92, 3 at 2.94 and 3 at 2.96 Å) and 4 Ti (1 at 2.94 and 3 at 3.12 Å)", "Ti1": "12 Mn (3 at 2.86, 6 at 2.91 and 3 at 2.95 Å), 1 Hf at 2.94 Å and 3 Ti at 3.10 Å", "Ti2": "4 Ti (1 at 2.84 and 3 at 3.10 Å) and 12 Mn (9 at 2.89 and 3 at 2.96 Å)", "Ti3": "1 Ti at 2.84 Å, 12 Mn (6 at 2.89, 3 at 2.97 and 3 at 2.98 Å) and 3 Hf at 3.12 Å", "Mn1": "6 Mn (3 at 2.47 and 3 at 2.48 Å) and 6 Ti (3 at 2.95 and 3 at 2.96 Å) [icosahedron]", "Mn2": "6 Mn (3 at 2.51 and 3 at 2.53 Å), 3 Hf at 2.96 Å and 3 Ti at 2.97 Å [icosahedron]", "Mn3": "6 Mn at 2.43 to 2.60 Å, 4 Ti (1 at 2.89, 2 at 2.91 and 1 at 2.98 Å) and 2 Hf at 2.92 Å [icosahedron]", "Mn4": "6 Mn at 2.44 to 2.59 Å, 5 Ti (1 at 2.86 and 4 at 2.89 Å) and 1 Hf at 2.94 Å [icosahedron]"}, "lowest_mixture_of_other_formulas": [{"formula": "TiMn2", "space_group": "P6_3/mmc", "share_of_atoms": 0.75, "formation_energy_eV_per_atom": -0.134, "structure_is_from": "the Materials Project"}, {"formula": "HfMn2", "space_group": "P6_3/mmc", "share_of_atoms": 0.25, "formation_energy_eV_per_atom": -0.192, "structure_is_from": "the Materials Project"}], "energy_above_that_mixture_meV_per_atom": 2}, "structure": {"cell": {"a": 5.033, "c": 8.006}, "sites": [["Hf", "1a", 0, 0, 0], ["Ti", "1a", 0, 0, 0.3674], ["Ti", "1b", "1/3", "2/3", 0.5013], ["Ti", "1b", "1/3", "2/3", 0.8566], ["Mn", "1c", "2/3", "1/3", 0.4321], ["Mn", "1c", "2/3", "1/3", 0.9306], ["Mn", "3d", 0.4944, 0.5056, 0.1854], ["Mn", "3d", 0.8383, 0.1617, 0.6783]], "relaxed_in": "r²SCAN", "before_relaxation": {"source": "a guess, made by putting other elements into another crystal's structure, and relaxing or resizing it with learned potentials", "space_group": "P3m1", "cell": {"a": 5.079, "c": 8.129}, "sites": [["Hf", "1a", 0, 0, 0], ["Ti", "1a", 0, 0, 0.364], ["Ti", "1b", "1/3", "2/3", 0.4839], ["Ti", "1b", "1/3", "2/3", 0.8752], ["Mn", "1c", "2/3", "1/3", 0.433], ["Mn", "1c", "2/3", "1/3", 0.9274], ["Mn", "3d", 0.4977, 0.5023, 0.1833], ["Mn", "3d", 0.838, 0.162, 0.6819]]}}, "notes_on_the_results": {"notes": ["The values with spin–orbit coupling rest on a further run, with no atom moved and the spins started along c. All the others leave it out. The coupling's change in the states at the Fermi level is only rough, above all near a band's edge, since its tetrahedra aren't corrected for the bands' curvature.", "The hull is built from a list of measured and predicted phases of these elements, in the same method. Most of those were relaxed by a learned potential and then loosely by DFT, which in a few left the potential's cell as it was. Where a further search of such a phase's structure and magnetic order ended lower and lowers the hull, that result counts.", "Without a learned potential's first steps, DFT ends in a similar structure, which isn't clearly lower.", "Another structure of this formula, one built by analogy with a form of Zr₃Mn₈Al, in space group P3m1 too, with much the same sites, lies 30 meV per atom above the crystal.", "A non-collinear magnetic order, of which none was calculated, is likely to be lower.", "In its magnetic order, a distortion strains the crystal by up to 1.5% and shifts atoms by up to 0.10 Å, which is averaged out in the structure that is given."]}, "run_times": {"relaxation_and_ground_state": ["The learned potential PET-OMat, first guess at the structure, which DFT may not use (12 atoms): 8 s on 4 vCPUs (AMD EPYC).", "r²SCAN single point, 5 runs (12 atoms, spin-polarised): from 50 s (75 k-points) to 91 s (288 k-points, light settings) on 4 vCPUs (AMD EPYC), summing to 6.4 min.", "r²SCAN relaxation, 18 runs (spin-polarised): from 16 s (12 atoms, 108 k-points, 5 steps) to 95 s (24 atoms, 128 k-points, 9 steps) on 16 vCPUs (AMD EPYC), summing to 14 min.", "r²SCAN single point, 61 runs (12 atoms, light settings): from 18 s (320 k-points) to 57 s (320 k-points, spin-polarised) on 4 vCPUs (AMD EPYC), summing to 41 min.", "r²SCAN single point, 120 runs (spin-polarised): from 14 s (12 atoms, 384 k-points, light settings) to 2.1 min (12 atoms, 320 k-points, light settings) on 16 vCPUs (AMD EPYC), summing to 65 min.", "r²SCAN single point with band energies (24 atoms, 240 k-points, bands at 192 k-points, spin-polarised): 4.2 min on 16 vCPUs (AMD EPYC).", "r²SCAN single point with density of states (24 atoms, 54 k-points, 432-point k-mesh for the density of states, spin-polarised): 87 s on 16 vCPUs (AMD EPYC).", "r²SCAN+SOC single point with density of states (24 atoms, 54 k-points, 432-point k-mesh for the density of states): 5.0 min on 16 vCPUs (AMD EPYC).", "Together these used 27 vCPU-hours."]}}